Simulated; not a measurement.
{"formula": "Na2LiInP2", "space_group": "Ibam", "property": "relaxed structure and formation energy", "method": {"name": "r²SCAN", "program": "dft", "known_error": "On compounds other than oxides and halides in our tests, it missed measured formation enthalpies by 0.06 eV per atom and volumes by 1.6% on average. Its competing phases and elements may have used any of our builds. Put on one zero, their energies agreed within 0.13 meV per atom in nine of ten, but about one magnetic run in fifty ended in another state."}, "notes": ["A learned potential took the relaxation's first steps, and DFT finished it. No distortion of lower symmetry was looked for, except any that an order of spins or orbitals brings, so the crystal may be unstable against one.", "The hull is built from a list of measured and predicted phases of these elements, in the same method. Most of those were relaxed by a learned potential and then loosely by DFT, which in a few left the potential's cell as it was.", "The gap in r²SCAN is typically 20 to 30% too narrow, by our tests."], "structure": {"cell": {"a": 5.857, "b": 13.812, "c": 6.29}, "sites": [["Na", "8j", 0.2348, 0.1807, 0], ["Li", "4a", 0, 0, 0.25], ["In", "4b", 0.5, 0, 0.25], ["P", "8j", 0.2456, 0.3912, 0]], "relaxed_in": "r²SCAN", "before_relaxation": {"source": "a calculated one, made by putting other elements into a structure from the Materials Project or the Crystallography Open Database and relaxing it with the learned potential PET-OMat", "space_group": "Ibam", "cell": {"a": 5.874, "b": 13.858, "c": 6.373}, "sites": [["Na", "8j", 0.2352, 0.1809, 0], ["Li", "4a", 0, 0, 0.25], ["In", "4b", 0.5, 0, 0.25], ["P", "8j", 0.2459, 0.3913, 0]]}}, "values": {"formation_energy_eV_per_atom": -0.592, "energy_above_hull_meV_per_atom": 28, "cohesive_energy_eV_per_atom": 2.74, "band_gap_eV": 1.39, "gap_is_direct": false, "least_direct_gap_eV": 1.59, "density_g_per_cm3": 3.0, "volume_Å3_per_atom": 21.2, "magnetic_order": "none", "dimensions_of_bonding": 3, "is_polar": false, "nearest_neighbours_Å": {"In–P": 2.61, "Li–P": 2.64, "Na–P": 2.91}, "neighbours": {"Na": "5 P at 2.91 to 3.30 Å, 2 Li at 3.25 Å and 2 In at 3.33 Å", "Li": "4 P at 2.64 Å and 2 In at 2.93 Å [LiP₄ tetrahedron]", "In": "4 P at 2.61 Å, 2 Li at 2.93 Å, 2 In at 3.15 Å and 4 Na at 3.33 Å [InP₄ tetrahedron, angles 106 to 113°]", "P": "2 In at 2.61 Å, 2 Li at 2.64 Å and 5 Na at 2.91 to 3.30 Å"}, "shortest_distances_of_other_pairs_Å": {"Li–Li": 3.15, "Na–Na": 3.5}, "lowest_mixture_of_other_formulas": [{"formula": "Na3InP2", "space_group": "P2_1/c", "share_of_atoms": 0.667, "formation_energy_eV_per_atom": -0.54, "structure_is_from": "the Materials Project"}, {"formula": "Li3InP2", "space_group": "I-42d", "share_of_atoms": 0.333, "formation_energy_eV_per_atom": -0.712, "structure_is_from": "our own calculations"}], "energy_above_that_mixture_meV_per_atom": 6}, "notes_on_the_results": {"notes": ["Through its 5 P, Na shares edges with 8 Na, 2 Li and 2 In, and corners with 4 Na (Na–P–Na 143 to 145°), 6 Li and 6 In. Through its 4 P, Li shares edges with 4 Na, 2 Li and 2 In, and corners with 12 Na and 4 In. Through its 4 P, In shares edges with 4 Na, 2 Li and 2 In, and corners with 12 Na and 4 Li.", "The formation energy is relative to bcc Na, bcc Li, tetragonal In and black P (measured enthalpies usually start from red P or else from white P, which lies higher).", "The crystal lies 28 meV per atom above another structure of this formula, one built by analogy with a form of Na₂LiAlP₂, in space group Cmce. That structure has a formation energy of −0.619 eV per atom and 20.9 Å³ per atom, and is listed with 24 atoms in its primitive cell. On its own mesh of k-points, that structure's gap is 1.5 eV in r²SCAN.", "No moments survive from a start with parallel spins.", "The band gap is indirect, from Γ to the zone-boundary point k = (0, 1, 0). The least direct gap lies at the zone-boundary point k = (0, 1, 0). Here k is in the reciprocal axes of the conventional cell."]}, "run_times": {"relaxation_and_ground_state": ["The learned potential PET-MAD, first guess at the structure, which DFT may not use (12 atoms): 11 s on 4 vCPUs (AMD EPYC).", "r²SCAN single point (12 atoms, 32 k-points, spin-polarised): 11 s on 4 vCPUs (Intel Xeon 6975P-C).", "r²SCAN single point (12 atoms, 147 k-points): 7 s on 16 vCPUs (Intel Xeon).", "r²SCAN relaxation (12 atoms, 32 k-points, 5 steps): 3 s on one H100 GPU.", "r²SCAN single point with band energies, 2 runs (12 atoms, 32 k-points): 9 s (bands at 8 k-points) and 18 s (bands at 61 k-points) on 4 vCPUs (Intel Xeon).", "Together these used 5.1 vCPU-minutes and 3 s of an H100."]}}